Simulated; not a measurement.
{"formula": "Sn4GeS5", "space_group": "I4", "property": "Bader charges", "method": {"name": "r²SCAN, with Bader's analysis of the density", "program": "our DFT code", "known_error": "In our tests on over 100 crystals, our DFT code's and VASP's mean charges of an element differed by 0.01 e in the median, and by about 0.3 e at most, in perchlorates, where our DFT code's match a calculation with all the electrons."}, "notes": ["A Bader charge is not an oxidation state: in a salt it's usually smaller, and in an alloy it also counts how the atoms share the space.", "Our own script averages the atoms' charges, and gives any maximum of the density on a bond between two like atoms of a non-metal or metalloid to those atoms.", "The values leave out spin–orbit coupling."], "values": {"mean_charges_e": {"Sn": 1.05, "Ge": 0.86, "S": -1.01}, "mean_basin_volumes_Å3": {"Sn": 22.8, "Ge": 18.3, "S": 26.5}}, "structure": {"cell": {"a": 9.12, "c": 5.817}, "sites": [["Sn", "8c", 0.1066, 0.2988, 0], ["Ge", "2a", 0, 0, 0.4872], ["S", "2a", 0, 0, 0.0646], ["S", "8c", 0.104, 0.2838, 0.5368]], "relaxed_in": "r²SCAN", "starting_structure": "a calculated one from the Alexandria database"}, "ground_state": {"method": "r²SCAN", "program": "our DFT code", "energy_above_hull_meV_per_atom": 113, "magnetic_order": "none"}, "notes_on_the_results": {"notes": ["The remaining notes are on the crystal's structure and ground state.", "At its size, the gap in r²SCAN is typically 20 to 40% too narrow, by our tests, and can be under half the real one."]}, "run_times": {"this_property": ["Our DFT code, r²SCAN single point with Bader charges (10 atoms, 160 k-points): 16 s on 4 vCPUs (AMD EPYC)."]}}